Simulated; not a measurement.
{"material": "amorphous Ta₂O₅ on Ge", "family": "amorphous insulators on silicon, germanium and other cubic channels", "design": {"channel": "Ge", "host": "Ta", "guest": "Ta", "share": 0.5, "nitrogen": 0}, "what": "band alignment of amorphous Ta₂O₅ and Ge(001), as the mean of 10 stacks", "method": "A stack is periodic, with two abrupt interfaces on Ge(001), and has no native oxide, interlayer, hydrogen or fixed charge. The insulator has just enough extra anions to take the electrons of the faces' cut bonds. The insulator was melted and quenched between the faces by the learned potential PET-MAD, with every mass set to 25 u, under restraints that keep the channel whole, its back bonds free of anions, the anions apart and the film unpolarised. Then r²SCAN relaxed it for up to about eight steps at one k-point, with the channel's inner planes held, and lined up the two sides by the potentials at their atoms. The insulator's edges are medians over 6 cells of the glass alone, which PET-MAD quenched and r²SCAN relaxed. They are from PBE0 with 1/ε∞ of exact exchange, in one snapshot of PET-MAD's zero-point and 300 K vibrations. The channel's edges are HSE06's at r²SCAN's lattice, with the valence edge raised as spin–orbit coupling raises r²SCAN's. The code is our DFT code, but for the channel's lattice and spin–orbit shift and the glass's ε∞, which are VASP's. The optical permittivity is from r²SCAN in VASP.", "check_against_measurements": {"summary": "This method failed its check, against internal photoemission from one group on 12 channels and photoemission from seven groups on silicon. Between channels, a change in the insulator's conduction edge over the channel's valence edge was 0.68 eV off (root mean square), where 0.5 was allowed and predicting no change gives 0.70. A change of insulator was 0.69 eV off for electrons, against 0.64, and 0.87 for holes, against 0.92. Without silica, both were about twice as far off as predicting no change. Against internal photoemission, the conduction edges of insulators other than silica lay 0.5 eV too low on silicon, on average, and 0.5 eV too high on germanium. Barriers for holes were 0.7 eV too high on average, and Al₂O₃'s and HfO₂'s on silicon 0.9 to 2.3 eV too high. Nine of the alloy channels weren't compared, SiGe among them. The channel's gap, which the barrier for electrons subtracts, is unchecked, as are the density, the permittivity and the bonds.", "properties": {}}, "caveats": ["The potential feels no long-range field, and it sets where the ions near the interface end up, and so the interface's dipole. Melting eight pairs again in r²SCAN moved their mean barriers by up to 0.7 eV, and the standard errors leave that out.", "A stack has a gap if r²SCAN gives it over 0.3 eV at its one k-point. The others are averaged in, and the mean is unsound if they are the majority.", "By our own rule, a cell is partly crystallised if its cations' strongest Bragg peak is over half a perfect crystal's. Glassy ones have 0.15 to 0.4 of it, and some lie between.", "The hybrid's gaps of these glasses can miss those of real films by about 2 eV either way. Silica's is 9.9 eV against a measured 8.9 (Afanas'ev and Stesmans, 2000)."], "percent_of_stacks_with_a_gap": 100.0, "channel_gap_ev": 0.618, "values": {"electron_barrier_ev": 1.592, "hole_barrier_ev": 3.469, "insulator_gap_ev": 5.679, "density_g_cm3": 6.855, "optical_permittivity": 3.909}, "standard_errors_of_sampling": {"electron_barrier_ev": 0.114, "hole_barrier_ev": 0.12, "insulator_gap_ev": 0.109, "density_g_cm3": 0.17, "optical_permittivity": 0.118}, "standard_deviation_between_stacks_ev": 0.324, "with_the_glass_edges_from": {"r2scan": {"electron_barrier_ev": 0.871, "hole_barrier_ev": 2.524}, "hse06": {"electron_barrier_ev": 1.249, "hole_barrier_ev": 3.201}, "dielectric_dependent_pbe0_at_rest": {"electron_barrier_ev": 1.634, "hole_barrier_ev": 3.628}}, "partly_crystallised_but_counted_with_the_rest": {"stacks": "0 of 10", "cells_of_the_glass": "0 of 6"}, "definitions": "The barrier for holes is the channel's valence edge less the insulator's, and that for electrons is the insulator's conduction edge less the channel's. By our own rule, the glass's valence edge passes over one filled level for every 20 anions, which in oxides usually puts it 0.2 to 0.7 eV under the highest, and with nitrogen can put it further. Its conduction edge passes over up to as many empty levels that are spread over fewer than ten atoms.", "run_times": ["r²SCAN and HSE06 on the channel's crystal in our DFT code (8 atoms): 44 s on 16 vCPUs (Intel Xeon).", "melt, quench and vibrations of the glass with PET-MAD, 6 runs (98 atoms): 900 to 1,981 s each on 4 vCPUs (AMD EPYC, Intel Xeon).", "r²SCAN relaxation of the glass in our DFT code, 6 runs (98 atoms): 135 to 507 s each on 16 vCPUs (AMD EPYC, Intel Xeon).", "levels of the glass in our DFT code, once with HSE06 and twice with dielectric-dependent PBE0, 6 runs (98 atoms): 205 to 414 s each on 16 vCPUs (AMD EPYC).", "melt and quench of the insulator on the channel with PET-MAD, 10 runs (223 atoms): 546 to 2,212 s each on 16 vCPUs (AMD EPYC, Intel Xeon).", "r²SCAN relaxation of the stack in our DFT code, 10 runs (223 atoms): 285 to 540 s each on 16 vCPUs (AMD EPYC, Intel Xeon)."]}